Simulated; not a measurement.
{"formula": "C6H3ClN2O5", "space_group": "P2_1", "property": "spin–orbit splittings at the band edges", "method": {"name": "r²SCAN with spin–orbit coupling", "program": "dft", "known_error": "In our tests on 11 semiconductors with no atom heavier than tellurium, r²SCAN's split-off energies were typically 5% under the measured ones (in Carrier and Wei, arXiv:cond-mat/0403409), while its gaps are usually too narrow, and its spin splittings have had only one test against measurement (Sakano et al., arXiv:1205.3005)."}, "notes": ["The bands, and so the gap, were made self-consistent with spin–orbit coupling, with no atom moved.", "Coordinates of k are in the reciprocal axes of the conventional cell."], "caution": "The crystal's structure or ground state is in some doubt; see the notes after the results.", "values": {"r²SCAN_gap_without_the_coupling_eV": 1.82, "r²SCAN_gap_with_the_coupling_eV": 1.82, "valence_top_at": "zone-boundary point k = (0.5, 0, −0.5)", "conduction_bottom_at": "near k = (0.01, 0.36, 0.01)", "valence_spin_splitting_meV": 0, "valence_spin_splitting_coefficient_α_eV_Å": "under 0.05", "conduction_spin_splitting_meV": 0}, "structure": {"cell": {"a": 7.207, "b": 5.906, "c": 9.645, "beta": 112.04}, "sites": [["C", "2a", 0.0624, 0, 0.2916], ["C", "2a", 0.0949, 0.158, 0.1922], ["C", "2a", 0.1811, 0.8088, 0.3425], ["C", "2a", 0.2486, 0.1008, 0.1413], ["C", "2a", 0.335, 0.768, 0.2938], ["C", "2a", 0.3659, 0.9096, 0.1897], ["H", "2a", 0.1237, 0.8324, 0.8161], ["H", "2a", 0.1525, 0.695, 0.42], ["H", "2a", 0.4796, 0.8712, 0.1452], ["O", "2a", 0.0144, 0.8408, 0.8554], ["O", "2a", 0.1215, 0.4, 0.5682], ["O", "2a", 0.2136, 0.6977, 0.7075], ["O", "2a", 0.2396, 0.4371, 0.0172], ["O", "2a", 0.3479, 0.1371, 0.9426], ["N", "2a", 0.0992, 0.5329, 0.6579], ["N", "2a", 0.2808, 0.2354, 0.0264], ["Cl", "2a", 0.4897, 0.5388, 0.3622]], "relaxed_in": "r²SCAN+rVV10", "starting_structure": "a measured one from the Crystallography Open Database"}, "ground_state": {"method": "r²SCAN+rVV10", "program": "dft", "energy_above_hull_meV_per_atom": 594, "magnetic_order": "none"}, "notes_on_the_results": {"notes": ["Without the coupling, neither edge is a threefold level that lies clear of the other bands, so no split-off energy is given.", "Spins at the valence edge: the band's two branches lie within 1 meV of each other. Near the zone-boundary point k = (0.5, 0, −0.5) they have no splitting that is linear in k, or one with a coefficient under 0.05 eV Å. The fit gives about 0.005, which is too small to be resolved here.", "Spins at the conduction edge: the band's two branches lie within 1 meV of each other. The edge lies 0.149 Å⁻¹ from the zone-boundary point k = (0, 0.5, 0), where time reversal makes them meet, and 21 meV lower than the band there. That is more than the splitting, so the edge has been moved by something else, and no linear coefficient describes it.", "The remaining notes are on the crystal's structure and ground state.", "Its volume ends 8% smaller than in the measured structure from which it began. The calculation leaves out thermal and zero-point expansion.", "In our tests on crystals of molecules, so narrow a gap in r²SCAN+rVV10 was typically 25 to 40% narrower than HSE06's, which may itself be too narrow."]}, "run_times": {"this_property": ["r²SCAN single point (34 atoms, 24 k-points): 18 s on 4 vCPUs (AMD EPYC).", "r²SCAN single point (34 atoms, 100 k-points): 15 s on 16 vCPUs (AMD EPYC).", "r²SCAN single point with band energies, 2 runs (34 atoms, 24 k-points): 14 s (bands at 37 k-points) and 22 s (bands at 72 k-points) on 16 vCPUs (AMD EPYC).", "r²SCAN+SOC single point with band energies (34 atoms, 24 k-points, with a search for the band edges over many further k-points): 2.1 min on 16 vCPUs (AMD EPYC).", "Together these used 49 vCPU-minutes."]}}